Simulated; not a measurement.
{"formula": "Y3Zn3Ge", "space_group": "Imm2", "property": "magnetic ordering temperature, exchange couplings and magnons", "method": {"name": "r²SCAN linear response, with a classical Monte Carlo", "program": "The DFT code and UppASD 6.0.2"}, "notes": ["The spins are turned slightly, with all the electrons free to relax, and the energy is mapped on E = −Σ J e·e over pairs of unit vectors, so a positive J favours parallel spins.", "The Curie–Weiss temperature is much rougher than an ordering temperature, and can have the wrong sign where couplings compete.", "A coupling's neighbours are the number of such pairs that an atom of its first site has, on average.", "An element's sites are numbered as they come in the structure.", "The remaining notes are on the crystal's structure and ground state.", "r²SCAN can give a metal moments that are too large, or that the real one lacks, and can choose the wrong order."], "caution": "Some of these results are doubtful; see the notes after them.", "structure": {"cell": {"a": 4.025, "b": 4.125, "c": 18.788}, "sites": [["Y", "2a", 0, 0, 0], ["Y", "2a", 0, 0, 0.375], ["Y", "2b", 0, 0.5, 0.1799], ["Zn", "2a", 0, 0, 0.5437], ["Zn", "2a", 0, 0, 0.8261], ["Zn", "2b", 0, 0.5, 0.7516], ["Ge", "2b", 0, 0.5, 0.6213]], "relaxed_in": "r²SCAN", "starting_structure": "a calculated one from the Alexandria database"}, "values": {"neel_temperature_K": 87, "mean_field_temperature_K": 146, "curie_weiss_temperature_K": 142, "model_keeps_the_order": true, "magnon_bandwidth_meV": null, "mean_spins_with_what_they_induce_μB": {"Y1": 0.34, "Y2": 0.4}, "chief_couplings": [{"pair": "Y1–Y2", "distance_Å": 3.72, "neighbours": 4, "spins": "parallel", "J_meV": 4.79}, {"pair": "Y1–Y2", "distance_Å": 7.05, "neighbours": 1, "spins": "opposed", "J_meV": -0.64}, {"pair": "Y1–Y1", "distance_Å": 4.03, "neighbours": 2, "spins": "parallel", "J_meV": 4.94}, {"pair": "Y1–Y1", "distance_Å": 4.13, "neighbours": 2, "spins": "parallel", "J_meV": 2.48}, {"pair": "Y1–Y1", "distance_Å": 5.76, "neighbours": 4, "spins": "parallel", "J_meV": 1.0}, {"pair": "Y2–Y2", "distance_Å": 4.03, "neighbours": 2, "spins": "parallel", "J_meV": 2.83}, {"pair": "Y2–Y2", "distance_Å": 4.13, "neighbours": 2, "spins": "parallel", "J_meV": 1.41}, {"pair": "Y2–Y2", "distance_Å": 5.76, "neighbours": 4, "spins": "parallel", "J_meV": 1.31}]}, "ground_state": {"method": "r²SCAN", "program": "dft", "energy_above_hull_meV_per_atom": 98, "magnetic_order": "antiferromagnetic", "kind_of_order_is_decided_in_this_method": false}, "notes_on_the_results": {"notes": ["No d or f shell in it has a moment of over 0.25 μB, so the model takes the atoms with the largest moments for its spins. Such moments needn't act as rigid spins, so its temperatures may be far off.", "In this calculation it is a metal.", "All of one atom's couplings add up to: Y1 +39.6, Y2 +35.6 meV. In such a sum each counts as positive where it favours this order. The model fades them out between 12 and 24 Å, and each sum is of the faded ones, though the chief couplings are given whole. In the model, parallel spins lie 0.22 meV per spin above this order, with the structure held.", "Cooled in UppASD, the model ends in a spiral or canted state, 0.06 meV per spin below this order. That gain is only 0.3% of the cooled state's energy. In that state the Y1–Y2 pairs at 7.05 Å that are opposed in this order have a mean cosine of −0.34, and the Y1–Y2 pairs at 8.16 Å that are opposed in this order have a mean cosine of −0.34. It differs only in how its layers are stacked, so it counts as the same. But the DFT code, with all the couplings that its k-mesh gives and none faded out, warned that the order is unstable. So it is doubtful that the order holds, though the model keeps it.", "In one direction its order has next to no stiffness, since its layers or chains are hardly coupled or since couplings cancel, and a lone layer or chain of such spins never quite orders. So the Monte Carlo's figure is only an estimate: the temperature at which the order spreads across the finite sample that was simulated, or across one of its layers. Whether and where the real crystal orders would depend on its anisotropy and on quantum fluctuations, which are left out.", "Since this order isn't stable in the model, it has no magnons.", "The response is on a k-mesh of 288 points, with a smearing of 0.1 eV.", "Moments this small change their size as they turn, which the model leaves out, so the temperatures may be wrong by a factor of two or more.", "A metal's distant couplings converge slowly. In our test on 142 metals of up to 16 atoms, by the force theorem, a k-mesh 1.5 times as fine, with the couplings faded out by 36 Å, changed the mean-field temperature by a median 1%. It changed those stiffnesses and magnon speeds that we would give as values by a median 3%, and one in ten by over 14%, and it reversed the order's stability against small turns in 9 of the metals.", "The remaining notes are on the crystal's structure and ground state.", "The magnetic order is undecided, since the lowest states are too close to rank with confidence."]}, "run_times": {"this_property": ["r²SCAN single point (14 atoms, 50 k-points, spin-polarised, light settings): 40 s on 4 vCPUs (Intel Xeon).", "r²SCAN single point with exchange couplings (14 atoms, 288 k-points, spin-polarised): 12 min on 60 vCPUs (Intel Xeon).", "UppASD, classical Heisenberg Monte Carlo temperature scan with the model's ground state (4 spins and 1,496 couplings per cell, supercells of some thousands of spins): 24 min on 2 vCPUs (AMD EPYC).", "Together these used 13 vCPU-hours."]}}